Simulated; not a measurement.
{"formula": "PbTi3O7", "space_group": "P2_1/m", "property": "Seebeck coefficient against doping and temperature", "of": {"carriers": "electrons"}, "method": {"name": "Boltzmann equation at a constant relaxation time, on HSE06's bands with spin–orbit coupling, as our own script fitted them to its levels and r²SCAN's", "program": "The DFT code and BoltzTraP2 26.3.1", "known_error": "In our only tests with gaps over 1 eV in r²SCAN, on three oxides and TiCoSb, whose gaps reach 2.2 eV, it fell short of all 14 measured coefficients, typically by a third. Our checks add no k-points between the lines that a note describes, so a value can occasionally be off by several times what they show, above all where many bands cross near an edge, as in a supercell."}, "notes": ["Each mass is that of one parabolic band with as many electrons and the same conductivity or Seebeck coefficient.", "While one sign of carrier conducts, the coefficient depends on how the relaxation time changes with energy, and not on its length. The second set of values has scattering in proportion to the density of states, which in doped crystals missed measurements by more, nearly always falling short, and sometimes had the wrong sign.", "Doping only moves the Fermi level in the static crystal's bands, which is crude at 10²¹ per cm³. Phonon drag and polarons are left out, and whether the crystal can be so doped or so heated isn't calculated.", "The remaining notes are on the crystal's structure and ground state.", "The gap in r²SCAN is typically 20 to 30% too narrow, by our tests."], "caution": "Some of these results are doubtful; see the notes after them.", "structure": {"cell": {"a": 6.607, "b": 3.805, "c": 10.757, "beta": 98.2}, "sites": [["Pb", "2e", 0.0042, 0.25, 0.1503], ["Ti", "2e", 0.2538, 0.25, 0.6553], ["Ti", "2e", 0.5517, 0.25, 0.8986], ["Ti", "2e", 0.6942, 0.25, 0.5653], ["O", "2e", 0.2504, 0.25, 0.8237], ["O", "2e", 0.3556, 0.25, 0.4787], ["O", "2e", 0.4741, 0.25, 0.0732], ["O", "2e", 0.566, 0.25, 0.7143], ["O", "2e", 0.7443, 0.25, 0.383], ["O", "2e", 0.8324, 0.25, 0.9443], ["O", "2e", 0.9553, 0.25, 0.629]], "relaxed_in": "r²SCAN", "starting_structure": "a calculated one from the Materials Project"}, "values": {"net_doping_per_cm3": [1e+18, 1e+19, 1e+20, 1e+21], "seebeck_coefficient_microvolt_per_K": {"300 K": [-705, -507, -309, -120], "600 K": [-768, -570, -371, -175], "900 K": [-804, -606, -408, -211]}, "seebeck_coefficient_with_scattering_by_density_of_states_microvolt_per_K": {"300 K": [-687, -489, -292, -107], "600 K": [-747, -548, -350, -152], "900 K": [-778, -579, -381, -182]}, "seebeck_coefficient_by_axis_microvolt_per_K": {"best conducting": {"300 K": [-708, -509, -312, -124], "600 K": [-767, -569, -370, -173], "900 K": [-798, -600, -402, -203]}, "second": {"300 K": [-689, -491, -291, -89], "600 K": [-760, -562, -364, -177], "900 K": [-821, -623, -425, -236]}, "third": {"300 K": [null, null, null, null], "600 K": [null, null, null, -295], "900 K": [-914, -716, -517, -312]}}, "conductivity_over_relaxation_time_1e18_per_ohm_m_s": {"300 K": [0.0083, 0.083, 0.82, 7.4], "600 K": [0.0068, 0.068, 0.68, 6.3], "900 K": [0.0056, 0.056, 0.56, 5.2]}, "conductivity_over_relaxation_time_by_axis_1e18_per_ohm_m_s": {"best conducting": {"300 K": [0.021, 0.21, 2.1, 19], "600 K": [0.017, 0.17, 1.7, 16], "900 K": [0.014, 0.14, 1.4, 13]}, "second": {"300 K": [0.0039, 0.039, 0.38, 3.1], "600 K": [0.0028, 0.028, 0.27, 2.4], "900 K": [0.0023, 0.023, 0.23, 2.2]}, "third": {"300 K": [null, null, null, null], "600 K": [null, null, null, 0.33], "900 K": [0.0004, 0.004, 0.04, 0.44]}}, "fermi_level_above_the_conduction_band_bottom_eV": {"300 K": [-0.16, -0.1, -0.04, 0.04], "600 K": [-0.36, -0.24, -0.12, 0.01], "900 K": [-0.59, -0.41, -0.23, -0.03]}, "conductivity_mass_in_electron_masses": {"300 K": [3.4, 3.4, 3.4, 3.8], "600 K": [4.1, 4.1, 4.1, 4.5], "900 K": [5.0, 5.0, 5.0, 5.4]}, "seebeck_mass_in_electron_masses": {"300 K": [5.2, 5.2, 5.1, 4.5], "600 K": [4.2, 4.2, 4.2, 3.9], "900 K": [3.7, 3.7, 3.7, 3.5]}, "highest_power_factor_over_relaxation_time_1e10_W_per_m_K2_s": {"300 K": 12, "600 K": 19, "900 K": 23}, "doping_at_that_power_factor_per_cm3": {"300 K": 5e+20, "600 K": 9e+20, "900 K": 1e+21}, "seebeck_coefficient_at_that_power_factor_microvolt_per_K": {"300 K": -171, "600 K": -182, "900 K": -211}, "gap_of_these_bands_eV": 3.33}, "ground_state": {"method": "r²SCAN", "program": "dft", "energy_above_hull_meV_per_atom": 0, "magnetic_order": "none"}, "notes_on_the_results": {"notes": ["The bands are r²SCAN's, corrected by a fit to HSE06's own levels at 38 k-points. Near the edges the fit misses a point that is left out of it by about 3 meV, on average.", "The bands have a gap of 3.33 eV, against a gap of 2.38 eV in r²SCAN with spin–orbit coupling.", "Within 0.3 eV of their bottom, the conduction bands have minima at the zone-boundary point k = (0, 0, 0.5) (one valley), at Γ (one valley, 0.01 eV higher), at a point near k = (0, 0.39, 0.5) (2 valleys, 0.15 eV higher), at the zone-boundary point k = (0, 0.5, 0.5) (one valley, 0.19 eV higher) and further off at other points. Here k is in the reciprocal axes of the conventional cell. Valleys with a barrier of under 15 meV between them count as one. Where two bands cross, the interpolation can make the crossing look like a valley.", "The sums count the calculated bands' states within 1.2 eV of the band edges, with BoltzTraP2's limit on the Fermi function's argument (fd._FD_XMAX) set to 60. For the second set, our script finds the mean squared velocity at each energy in bins of 0.005 meV, on up to eight randomly shifted k-meshes.", "BoltzTraP2 interpolated the bands from 469 k-points that symmetry leaves distinct, and misses further points near the edges by about 2 meV. The crystal's lattice planes lie up to 10.6 Å apart, so each k-point near a band edge was put on a line of 12 across the zone, at right angles to those planes. As a check, the sums were repeated with lines of half as many, and with a Fourier series that is smoother from one line to the next, each time with other random shifts. That changes the given tables of Seebeck coefficients and conductivities by 2% or less, with a coefficient's size taken as at least 86 μV/K and at most 500. The values along an axis are null wherever it conducts under 2% as well as the best, since the fit's errors of a few meV can exceed the bands' own dispersion along it.", "The values without an axis are for grains of all orientations side by side. In so low a symmetry the axes are the conductivity's principal ones, which are found anew at each doping and temperature. It can conduct under 5% as well along the third as it does at best, so the coefficient there is of little use.", "The highest power factor is sought among the dopings of 10¹⁷ to 10²¹ per cm³ that give the coefficient the carriers' own sign, and leave the Fermi level within 0.5 eV of the gap. At 900 K it is still rising at one of those limits."]}, "run_times": {"this_property": ["r²SCAN+SOC single point with band energies, 10 runs (22 atoms, 36 k-points): from 54 s (bands at 8 k-points) to 5.7 min (bands at 62 k-points) on 16 vCPUs, summing to 30 min.", "Gaussian-process model of a hybrid's correction to the bands, 3 runs: 2 s each on 4 vCPUs (AMD EPYC), summing to 6 s.", "HSE06+SOC single point with band energies, 4 runs (22 atoms, 18 k-points, light settings): from 5.5 min (bands at 6 k-points) to 12 min (bands at 9 k-points) on 32 vCPUs (AMD EPYC), summing to 33 min.", "BoltzTraP2, band interpolation and Boltzmann transport, 3 runs (22 atoms, 14 bands): from 15 s to 26 s (both of those: 469 irreducible k-points) on 4 vCPUs (AMD EPYC), summing to 61 s.", "BoltzTraP2, band interpolation and search for valleys (22 atoms, 14 bands, 224 irreducible k-points): 6 s on 4 vCPUs (AMD EPYC).", "Together these used 26 vCPU-hours."]}}